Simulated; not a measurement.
{"molecule": "Zr(OMe)4", "what": "How tetramethoxozirconium ionises, takes up an electron and breaks into ions, in the gas", "formula": "C4H12O4Zr", "ligands": {"OMe": "methoxo"}, "about": "Each species is calculated as one molecule in vacuum, in its lowest form found. Molecules are chosen to fill series, and some have never been made.", "series": ["The ions of M(OMe)4, in the gas", "The ions of Zr(OMe)3X, in the gas", "The ions of ZrX4, in the gas", "The ions of Zr(vinyl)₄₋ₙ(OMe)ₙ, in the gas", "The ions of Zr(SiH3)₄₋ₙ(OMe)ₙ, in the gas", "The ions of ZrCl₄₋ₙ(OMe)ₙ, in the gas", "The ions of Zr(NCO)₄₋ₙ(OMe)ₙ, in the gas", "The ions of Zr(NHMe)₄₋ₙ(OMe)ₙ, in the gas", "The ions of Zr(OMe)ₙ, in the gas", "The ions of Zr(OMe)₄₋ₙ(SMe)ₙ, in the gas", "Ions by the loss of OMe from M(OMe)4, in the gas", "Ions by the loss of OMe from Zr(OMe)3X, in the gas", "Ions by the loss of X from Zr(OMe)3X, in the gas", "Ions by the loss of X from ZrX4, in the gas", "Ions by the loss of OMe from ZrCl₄₋ₙ(OMe)ₙ, in the gas", "Ions by the loss of OMe from Zr(OMe)ₙ, in the gas"], "method": {"program": "PySCF 2.15.1, with density fitting. Our own code converges most of its orbitals, by direct minimisation, moves the atoms, and does some of its sums in a faster order.", "structures": "Relaxed in ωB97X-D3(BJ) and def2-TZVP (def2-SVP on C and H past 12 atoms), with core potentials beyond Kr, and with diffuse s and p functions for an anion. Differences of its forces gave the harmonic vibrations. Hirshfeld's charges and spins rest on spherical, spin-restricted Hartree–Fock atoms in their ground configurations, with fractional fillings.", "search": "A neutral's shapes, conformers and spins were searched with the learned potential OrbMol-v2, and then with DFT. Each ion was relaxed in its likely spins, first in def2-SVP, from the neutral's structure, from forms that the potential proposed and, with up to 8 atoms, from stretched and bent ones. It's the lowest form that any start reached, even if its bonds changed. Other isomers weren't searched for, and may lie lower.", "energies": "Differences of single points on those structures, with all electrons and scalar relativity (X2C), in x2c-TZVPPall with diffuse s, p and d functions (on H, x2c-TZVPall with a diffuse s). Each electronic state is the lowest found in ωB97X-D3(BJ), and the other methods start from it. Open shells are unrestricted, and so is a singlet where that was found to lower it. The main method is ωB97M-V, whose VV10 term is added after convergence, and B2GP-PLYP is a double hybrid. Each species has the spin that is lowest in ωB97M-V, unless all three other functionals put another lower. PBE0, and r²SCAN more so, tend to spread a hole or an extra electron too widely, which makes such ions too stable. An anion counts only if it holds its electron, in ωB97M-V and at its own structure, since the energy of one that doesn't depends on the basis.", "CCSD(T)": "On BHandHLYP's determinant of the same state, in x2c-QZVPPall with diffuse s to f functions (on H, x2c-TZVPPall with diffuse s and p). The empty orbitals are cut to the natural ones with fillings over about 10⁻⁴, and MP2 adds the rest. The valence is correlated, with the outer core of groups 1 to 12 and the filled d shell of groups 13 and 14. It isn't extrapolated to a complete basis.", "shared_terms": "Every method's value includes the same spin–orbit shift, from two-component X2C with Boettger's screening, in a split-valence basis, with 30% exact and 70% non-collinear Slater exchange, whose spin part is scaled where a transition metal's spin would otherwise change. In tests that scaling itself lowered a state by up to 0.14 eV (2% of an ionisation energy), and which states had it isn't recorded. The shift can also miss much of a degenerate level's lowering, which matters most in small radicals of heavy metals. Adiabatic values and thresholds are for 0 K, with the same unscaled zero-point energies. Vertical ones have none. An affinity is positive where the anion lies below the neutral.", "neutrals_whose_search_was_refined_in_PBE0-D3(BJ)_in_dft": ["Zr(OMe)4", "Zr(OMe)3", "OCH3"]}, "checks_against_measurements": ["On 24 measured vertical ionisation energies of transition metals' compounds (d⁰ and d¹⁰ halides and oxides, metallocenes and two carbonyls), ωB97M-V is off by a mean of 0.22 eV (2.3%), which passes the limit of 5% that was set beforehand, as do its trends. It had no case like this one, so this counts as unchecked.", "On 23 measured adiabatic ionisation energies of transition metals' compounds (small oxides, carbonyls, Cp compounds and three monofluorides), ωB97M-V is off by a mean of 0.22 eV (2.9%), which passes the limit of 5% that was set beforehand, as do its trends. It had no case like this one, so this counts as unchecked.", "On 36 measured adiabatic electron affinities of transition metals' compounds (mostly oxides and carbonyls, with only two halides), ωB97M-V is off by a mean of 0.20 eV (9.8%), which passes the limit of 12% that was set beforehand, as do its trends. It had no case like this one, so this counts as unchecked.", "On 14 measured vertical detachment energies (two thirds of them of metal halides' closed-shell anions), ωB97M-V is off by a mean of 0.13 eV (2.7%), but that is too few to judge. It gave no value for 1 more. Its mean signed error is -2.0%, and its largest is 0.22 eV. Its differences between related molecules are 17% off, and 5 of the 5 that are clearly not zero have the right sign. The other methods' mean errors are PBE0-D3(BJ) 11.1% on 14, r²SCAN-D4 15.0% on 14, B2GP-PLYP-D3(BJ) 5.4% on 14, CCSD(T) 1.2% on 14.", "On 16 measured thresholds of dissociative ionisation (of halomethanes, three hydrides and three carbonyls), ωB97M-V is off by a mean of 0.25 eV (2.1%), which passes the limit of 3% that was set beforehand, as do its trends. It had no case like this one, so this counts as unchecked.", "Vertical affinities and the other thresholds have no check of their own."], "check_of_the_search": "120 of these molecules, of up to 25 atoms, were drawn at random and calculated again from other starts, with twice the search. Of 63 main-group ones, 59 kept their ionisation energies and adiabatic affinity within 0.05 eV (about 0.5% of an ionisation energy), and in 1 a value changed by over 0.2 eV or only one search found the ion. Of 57 with a transition metal, 54 kept their ionisation energies and adiabatic affinity within 0.05 eV (about 0.5% of an ionisation energy), and in none a value changed by over 0.2 eV or only one search found the ion.", "check_in_a_second_code": "Psi4 1.11 repeated ωB97M-V's single points for 56 small molecules drawn at random, from its own first guess and with no search for the electronic state. Of 99 adiabatic ionisation energies and affinities, 88 agree within 0.02 eV (about 0.2% of an ionisation energy, or 1% of an affinity), and 9 differ by over 0.1 eV. In 8 of those Psi4's total energies are the higher, as they would be if it stopped in a higher state. The median difference is 0.3 meV. ", "doubts": ["Some of these results are doubtful; see the notes after them."], "ionisation": {"vertical_ionisation_energy": {"eV": {"ωB97M-V": 9.69, "PBE0-D3(BJ)": 9.07, "r²SCAN-D4": 8.56, "B2GP-PLYP-D3(BJ)": 9.59, "CCSD(T)": 9.77}, "agreement": "They agree on its sign, and span 1.21 eV (12% of ωB97M-V's).", "of_which_eV": {"spin–orbit": 0.0}}, "adiabatic_ionisation_energy": {"eV": {"ωB97M-V": 9.0, "PBE0-D3(BJ)": 8.83, "r²SCAN-D4": 8.66, "B2GP-PLYP-D3(BJ)": 9.04, "CCSD(T)": 9.13}, "agreement": "They agree on its sign, and span 0.47 eV (5% of ωB97M-V's).", "of_which_eV": {"zero-point": -0.04, "spin–orbit": 0.0}}, "the_ion's_relaxation_from_the_neutral's_structure_in_ωB97M-V_eV": -0.66, "the_orbital_that_is_emptied_in_ωB97M-V": {"percent_on": {"O 2p": 79, "H 1s": 14, "C 2p": 6}, "rms_radius_Å": 2.4, "without_that_electron_it_is_a": "doublet"}}, "attachment": {"adiabatic_electron_affinity": {"eV": {"ωB97M-V": -0.54, "PBE0-D3(BJ)": -0.5, "r²SCAN-D4": -0.35, "B2GP-PLYP-D3(BJ)": -0.62, "CCSD(T)": -0.55}, "agreement": "They agree on its sign, and span 0.27 eV (50% of ωB97M-V's).", "of_which_eV": {"zero-point": 0.07, "spin–orbit": 0.0}}, "anion's_vertical_detachment_energy": {"eV": {"ωB97M-V": 1.0, "PBE0-D3(BJ)": 1.03, "r²SCAN-D4": 1.04, "B2GP-PLYP-D3(BJ)": 0.94, "CCSD(T)": 1.01}, "agreement": "They agree on its sign, and span 0.10 eV (10% of ωB97M-V's).", "of_which_eV": {"spin–orbit": 0.0}}, "the_extra_electron's_orbital_in_the_relaxed_anion_in_ωB97M-V": {"percent_on": {"Zr 4d": 60, "Zr 5s": 31, "O 2p": 5}, "rms_radius_Å": 2.0, "without_that_electron_it_is_a": "singlet"}, "notes": ["At the neutral's structure, Zr(OMe)4⁻ isn't bound in these calculations, so no vertical affinity is given.", "In ωB97M-V the anion lies above the neutral and a free electron, so it's at best metastable."]}, "breaking": {"a_threshold_is": "The least energy that an electron has to bring, for two parts at rest in their lowest forms. An ion can appear later than that, since no barrier or rate of breaking is calculated, and attachment happens only at the molecule's resonances, which aren't calculated either. A negative threshold means that the step gives out energy. To break a bond into neutrals or an ion pair, an electron usually has to excite the molecule first, which can take several eV more than the energy given. Only the breaks that are listed were calculated, and another, such as one within a ligand or the loss of H2 or HX, may need less.", "breaks": [{"parts": [{"species": "Zr(OMe)3", "name": "trimethoxozirconium", "spins": {"Zr(OMe)3": "doublet", "Zr(OMe)3⁺": "singlet", "Zr(OMe)3⁻": "singlet"}, "in_ωB97M-V_eV": {"adiabatic ionisation energy": 5.87, "adiabatic electron affinity": 0.25}}, {"species": "OCH3", "name": "methoxy radical", "spins": {"OCH3": "doublet", "OCH3⁺": "singlet", "OCH3⁻": "singlet"}, "in_ωB97M-V_eV": {"adiabatic ionisation energy, to OCH3⁺ (rearranged)": 7.17, "adiabatic electron affinity": 1.46}, "notes": ["OCH3⁺ has 1 stretched or broken C–H bond (1.89 Å) and 1 new O–H contact at a bonding distance (0.98 Å).", "In the search's def2-SVP, the lowest form with the neutral's bonds is a triplet 3.5 eV higher, which may not be a minimum."]}], "thresholds": [{"bond dissociation energy at 0 K": "Zr(OMe)4 → Zr(OMe)3 + OCH3", "eV": {"ωB97M-V": 4.81, "PBE0-D3(BJ)": 4.64, "r²SCAN-D4": 4.6, "B2GP-PLYP-D3(BJ)": 4.91, "CCSD(T)": 4.93}, "agreement": "They agree on its sign, and span 0.33 eV (7% of ωB97M-V's).", "of_which_eV": {"zero-point": -0.13, "spin–orbit": 0.0}}, {"dissociative ionisation": "e⁻ + Zr(OMe)4 → Zr(OMe)3⁺ + OCH3 + 2 e⁻", "eV": {"ωB97M-V": 10.69, "PBE0-D3(BJ)": 10.52, "r²SCAN-D4": 10.47, "B2GP-PLYP-D3(BJ)": 10.73, "CCSD(T)": 10.82}, "agreement": "They agree on its sign, and span 0.35 eV (3% of ωB97M-V's).", "of_which_eV": {"zero-point": -0.08, "spin–orbit": 0.0}, "dissociation_energy_of_Zr(OMe)4⁺_into_these_in_ωB97M-V_eV": 1.69}, {"dissociative ionisation": "e⁻ + Zr(OMe)4 → Zr(OMe)3 + OCH3⁺ (rearranged) + 2 e⁻", "eV": {"ωB97M-V": 11.99, "PBE0-D3(BJ)": 12.01, "r²SCAN-D4": 12.04, "B2GP-PLYP-D3(BJ)": 12.09, "CCSD(T)": 12.07}, "agreement": "They agree on its sign, and span 0.10 eV (1% of ωB97M-V's).", "of_which_eV": {"zero-point": -0.02, "spin–orbit": 0.0}, "dissociation_energy_of_Zr(OMe)4⁺_into_these_in_ωB97M-V_eV": 2.99}, {"dissociative attachment": "e⁻ + Zr(OMe)4 → Zr(OMe)3⁻ + OCH3", "eV": {"ωB97M-V": 4.56, "PBE0-D3(BJ)": 4.44, "r²SCAN-D4": 4.43, "B2GP-PLYP-D3(BJ)": 4.61, "CCSD(T)": 4.53}, "agreement": "They agree on its sign, and span 0.18 eV (4% of ωB97M-V's).", "of_which_eV": {"zero-point": -0.19, "spin–orbit": 0.0}, "dissociation_energy_of_Zr(OMe)4⁻_into_these_in_ωB97M-V_eV": 4.02}, {"dissociative attachment": "e⁻ + Zr(OMe)4 → Zr(OMe)3 + OCH3⁻", "eV": {"ωB97M-V": 3.35, "PBE0-D3(BJ)": 3.27, "r²SCAN-D4": 3.21, "B2GP-PLYP-D3(BJ)": 3.42, "CCSD(T)": 3.39}, "agreement": "They agree on its sign, and span 0.21 eV (6% of ωB97M-V's).", "of_which_eV": {"zero-point": -0.16, "spin–orbit": 0.0}, "dissociation_energy_of_Zr(OMe)4⁻_into_these_in_ωB97M-V_eV": 2.81}, {"ion pair": "e⁻ + Zr(OMe)4 → Zr(OMe)3⁺ + OCH3⁻ + e⁻", "eV": {"ωB97M-V": 9.23, "PBE0-D3(BJ)": 9.14, "r²SCAN-D4": 9.08, "B2GP-PLYP-D3(BJ)": 9.23, "CCSD(T)": 9.28}, "agreement": "They agree on its sign, and span 0.20 eV (2% of ωB97M-V's).", "of_which_eV": {"zero-point": -0.11, "spin–orbit": 0.0}}]}], "notes": ["In ωB97M-V the lowest dissociative ionisation here is e⁻ + Zr(OMe)4 → Zr(OMe)3⁺ + OCH3 + 2 e⁻, at 10.69 eV. It's the lowest in the other methods too.", "In ωB97M-V the lowest dissociative attachment here is e⁻ + Zr(OMe)4 → Zr(OMe)3 + OCH3⁻, at 3.35 eV. It's the lowest in the other methods too."]}, "structures": [{"species": "Zr(OMe)4", "spin": "singlet", "in_ωB97X-D3(BJ)": {"parts": [{"part": "Zr", "count": 1, "Hirshfeld_charge_e": 0.87}, {"part": "OMe", "count": 4, "distances_Å": {"Zr–O": 1.932}, "Hirshfeld_charge_e": -0.22}], "angles_degrees": {"O–Zr–O": [109, 110]}, "zero_point_energy_eV": 4.516, "atoms_Å": "Zr 0.000 0.000 0.000; C -1.743 -0.369 2.808; O -1.010 -0.216 1.632; H -2.658 -0.960 2.625; H -1.146 -0.891 3.578; H -2.043 0.613 3.214; C -1.550 -1.577 -2.484; O -0.904 -0.918 -1.439; H -0.902 -2.363 -2.912; H -2.482 -2.054 -2.131; H -1.811 -0.870 -3.292; C 3.041 -1.285 0.398; O 1.767 -0.746 0.230; H 3.223 -2.096 -0.331; H 3.160 -1.704 1.413; H 3.817 -0.513 0.252; C 0.254 3.234 -0.731; O 0.146 1.879 -0.425; H 1.314 3.542 -0.780; H -0.212 3.454 -1.709; H -0.248 3.851 0.035"}}, {"species": "Zr(OMe)4⁺", "spin": "doublet", "⟨S²⟩_in_ωB97M-V": 0.75, "starts_relaxed": {"by the learned potential": 34, "by DFT": 2}, "in_ωB97X-D3(BJ)": {"parts": [{"part": "Zr", "count": 1, "Hirshfeld_charge_e": 0.96, "Hirshfeld_spin": 0.01}, {"part": "OMe", "count": 3, "distances_Å": {"Zr–O": 1.889}, "Hirshfeld_charge_e": -0.1, "Hirshfeld_spin": 0.02}, {"part": "OMe", "count": 1, "distances_Å": {"Zr–O": 2.238}, "Hirshfeld_charge_e": 0.36, "Hirshfeld_spin": 0.96}], "angles_degrees": {"O–Zr–O": [103, 104, 106, 114, 115]}, "zero_point_energy_eV": 4.474, "atoms_Å": "Zr 0.000 0.000 0.000; C -1.404 -0.733 2.891; O -0.903 -0.468 1.592; H -0.623 -1.210 3.502; H -1.724 0.206 3.367; H -2.267 -1.413 2.815; C -2.142 -0.494 -2.523; O -1.260 -0.950 -1.587; H -1.860 -0.944 -3.504; H -3.116 -1.006 -2.321; H -2.247 0.600 -2.563; C 3.066 -1.201 -0.158; O 1.726 -0.738 -0.191; H 3.200 -1.977 -0.926; H 3.289 -1.628 0.831; H 3.753 -0.366 -0.362; C 0.006 3.256 -0.503; O -0.092 1.845 -0.407; H 1.064 3.555 -0.546; H -0.501 3.596 -1.419; H -0.473 3.724 0.370"}}, {"species": "Zr(OMe)4⁻", "spin": "doublet", "⟨S²⟩_in_ωB97M-V": 0.75, "starts_relaxed": {"by the learned potential": 34, "by DFT": 3}, "in_ωB97X-D3(BJ)": {"parts": [{"part": "Zr", "count": 1, "Hirshfeld_charge_e": 0.52, "Hirshfeld_spin": 0.85}, {"part": "OMe", "count": 2, "distances_Å": {"Zr–O": 2.038}, "Hirshfeld_charge_e": -0.38, "Hirshfeld_spin": 0.04}, {"part": "OMe", "count": 2, "distances_Å": {"Zr–O": 2.022}, "Hirshfeld_charge_e": -0.38, "Hirshfeld_spin": 0.04}], "angles_degrees": {"O–Zr–O": [90, 91, 99, 152, 155]}, "zero_point_energy_eV": 4.441, "atoms_Å": "Zr 0.000 0.000 0.000; C -2.066 0.745 2.339; O -1.696 0.254 1.102; H -2.998 1.349 2.275; H -2.265 -0.072 3.068; H -1.288 1.397 2.791; C -2.235 -1.526 -1.687; O -0.948 -1.281 -1.245; H -2.395 -2.608 -1.884; H -2.996 -1.207 -0.943; H -2.458 -0.991 -2.636; C 3.141 -0.391 0.318; O 1.895 -0.667 -0.216; H 3.944 -0.529 -0.439; H 3.386 -1.062 1.170; H 3.211 0.653 0.689; C 0.204 3.108 0.838; O 0.663 1.823 0.629; H 0.634 3.550 1.764; H 0.478 3.789 0.002; H -0.902 3.156 0.941"}}], "notes_on_the_results": {"doubts": ["In r²SCAN-D4 the adiabatic ionisation energy is above the vertical one, by up to 0.13 eV in electronic energy, which a method's own lowest structures and states couldn't give. These are single points on ωB97X-D3(BJ)'s, so at least one of the two values is poor there."]}, "run_times": ["ωB97X-D3(BJ) relaxations of a neutral species, with its vibrations, and its single points in four functionals and with spin–orbit coupling, and its ions at that structure, its Hartree–Fock orbitals and its dipole in small fields, in PySCF, 2 runs (16 to 21 atoms): 921 to 1,840 s each on 8 vCPUs (AMD EPYC).", "CCSD(T) in a quadruple-zeta basis, in PySCF, 5 runs (21 atoms): 1,657 to 21,009 s each on 60 vCPUs (AMD EPYC, Intel Xeon).", "CCSD(T) in a quadruple-zeta basis, in PySCF, with no result as it ran out of memory, 2 runs: 4,799 to 18,662 s each on 60 vCPUs (AMD EPYC, Intel Xeon).", "search over the ions' shapes, conformers and spins, with the learned potential OrbMol-v2, 3 runs (5 to 21 atoms): 34 to 248 s each on 4 vCPUs (AMD EPYC).", "ωB97X-D3(BJ) relaxations of a cation, with its vibrations, and its single points in four functionals and with spin–orbit coupling, in PySCF, 2 runs (16 to 21 atoms): 540 to 2,028 s each on 8 vCPUs (AMD EPYC).", "ωB97X-D3(BJ) relaxations of an anion, with its vibrations, and its single points in four functionals and with spin–orbit coupling, in PySCF, 2 runs (16 to 21 atoms): 777 to 2,733 s each on 8 vCPUs (AMD EPYC, Intel Xeon).", "CCSD(T) in a quadruple-zeta basis, in PySCF, 6 runs (16 atoms): 756 to 5,640 s each on 32 vCPUs (AMD EPYC, Intel Xeon).", "ωB97X-D3(BJ) relaxations of a neutral species, with its vibrations, and its single points in four functionals and with spin–orbit coupling, and its ions at that structure, its Hartree–Fock orbitals and its dipole in small fields, in PySCF (5 atoms): 64 s on 4 vCPUs (AMD EPYC).", "CCSD(T) in a quadruple-zeta basis, in PySCF, 3 runs (5 atoms): 11 to 30 s each on 4 vCPUs (AMD EPYC).", "ωB97X-D3(BJ) relaxations of a cation, with its vibrations, and its single points in four functionals and with spin–orbit coupling, in PySCF (5 atoms): 71 s on 4 vCPUs (AMD EPYC).", "ωB97X-D3(BJ) relaxations of an anion, with its vibrations, and its single points in four functionals and with spin–orbit coupling, in PySCF (5 atoms): 70 s on 4 vCPUs (AMD EPYC)."]}